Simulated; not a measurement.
{"formula": "K2UTiS6", "space_group": "Cm", "property": "effective masses", "method": {"name": "r²SCAN without spin–orbit coupling or phonons, as the bare bands' conductivity masses, averaged over each edge's carriers at 300 K", "program": "The DFT code and BoltzTraP2 26.3.1", "known_error": "We have no test on f bands, whose masses depend strongly on the functional."}, "notes": ["A carrier's mass is the harmonic mean over directions.", "The distance to the next band is the least at one k-point, among the states within 0.1 eV of the edge.", "In reality an actinide's 5f bands are much changed by spin–orbit coupling and by correlation, which are left out, so the figures for any edge that is made of them are only a rough guide.", "Coordinates of k are in the reciprocal axes of the conventional cell.", "The remaining notes are on the crystal's structure and ground state.", "The ground state's two gaps alone don't show whether spin–orbit coupling has inverted the bands.", "With spin–orbit coupling a gap in r²SCAN is usually too narrow, unless the bands are inverted, so it needn't be nearer the real one than the gap without."], "caution": "Some of these results are doubtful; see the notes after them.", "structure": {"cell": {"a": 9.894, "b": 9.898, "c": 7.001, "beta": 134.83}, "sites": [["K", "4b", 0, 0.2494, 0], ["U", "2a", 0.4872, 0, 0.4828], ["Ti", "2a", 0.9734, 0, 0.4713], ["S", "2a", 0.227, 0, 0.4644], ["S", "2a", 0.2639, 0, 0.9862], ["S", "2a", 0.7357, 0, 0.0157], ["S", "2a", 0.7808, 0, 0.549], ["S", "4b", 0.0112, 0.2463, 0.511]], "relaxed_in": "r²SCAN", "starting_structure": "a calculated one from the Alexandria database"}, "values": {"electron_mass_mₑ": 2.1, "electron_masses_by_direction_mₑ": {"at 4° from [10−1]": 1.7, "along b": 2.1, "at 22° from [101]": 2.8}, "electron_density_of_states_mass_mₑ": 5.0, "effective_density_of_conduction_states_at_300_K_per_cm3": 2.8e+20, "conduction_bottom_at": "zone-boundary point k = (0.5, 0.5, 0)", "distance_to_the_next_conduction_band_eV": 0.01, "hole_mass_mₑ": 0.71, "hole_masses_by_direction_mₑ": {"along b": 0.42, "along a": 0.55, "normal to the ab plane": 15}, "hole_density_of_states_mass_mₑ": 2.2, "effective_density_of_valence_states_at_300_K_per_cm3": 8e+19, "valence_top_at": "near k = (0.01, 0, 0.15)", "distance_to_the_next_valence_band_eV": 0.05}, "ground_state": {"method": "r²SCAN", "program": "dft", "energy_above_hull_meV_per_atom": 93, "magnetic_order": "none"}, "notes_on_the_results": {"notes": ["The gap of these bands, 0.41 eV, is well under HSE06's with spin–orbit coupling, 0.79, so their edges may be other states than the real ones, or have other shapes.", "The remaining notes are on the crystal's structure and ground state.", "In r²SCAN, a gap as narrow as this crystal's is often half the real one, or less."]}, "run_times": {"this_property": ["r²SCAN single point with band energies, 6 runs (10 atoms, 5×5×5 k-mesh): from 15 s (bands at 68 k-points) to 29 s (bands at 320 k-points) on 16 vCPUs (Intel Xeon), summing to 2.1 min.", "r²SCAN single point with band energies (10 atoms, 5×5×5 k-mesh, bands at 1 k-point): 27 s on 4 vCPUs (Intel Xeon).", "BoltzTraP2, band interpolation and Boltzmann transport (10 atoms, 8 bands, 688 irreducible k-points): 29 s on 4 vCPUs (Intel Xeon).", "Together these used 38 vCPU-minutes."]}}